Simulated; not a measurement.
{"formula": "Mn5Fe5Si6", "space_group": "Amm2", "property": "relaxed structure and formation energy", "method": {"name": "r²SCAN", "program": "dft", "known_error": "On magnetic metals in our tests, it missed measured formation enthalpies by 0.08 eV per atom and volumes by 2% on average. Its competing phases and elements may have used one too. Put on one zero, their energies agreed within 0.13 meV per atom in nine of ten, but about one magnetic run in fifty ended in another state."}, "notes": ["A learned potential took the relaxation's first steps, and DFT finished it. No distortion of lower symmetry was looked for, except any that an order of spins or orbitals brings, so the crystal may be unstable against one.", "The hull is built from a list of measured and predicted phases of these elements, in the same method. Most of those were relaxed by a learned potential and then loosely by DFT, which in a few left the potential's cell as it was.", "In our tests the cohesive energies of 22 transition metals missed by 0.4 eV per atom on average, and a compound carries its elements' errors in proportion.", "The states at the Fermi level are averaged over about 0.1 eV.", "A label such as Mn1 counts that element's sites, in the structure's order.", "The formation energy is relative to antiferromagnetic δ-Mn (lower in r²SCAN than its usual form), ferromagnetic bcc Fe and diamond Si.", "The relaxed crystal is itself among the listed phases, one from the Materials Project.", "r²SCAN puts the magnetic metals Cr, Fe and Co too low in energy beside many of their compounds, so one that has been made can seem unstable, most of all where that element is among its competing phases. In our tests, the formation energies of CoSb, Co₂P, Zr₂Co, HfCo₂, FeGe, FeSi and Cr₃Si lay about 0.1 to 0.2 eV per atom above measured ones, but those of Pt's alloys with Cr or Fe (CrPt₃, FePt, FePt₃ and Fe₃Pt) lay about as far below.", "r²SCAN can give a metal moments that are too large, or that the real one lacks, and can choose the wrong order."], "caution": "Some of these results are doubtful; see the notes after them.", "structure": {"cell": {"a": 4.691, "b": 11.799, "c": 6.949}, "sites": [["Mn", "2a", 0, 0, 0], ["Mn", "4d", 0, 0.1163, 0.362], ["Mn", "4e", 0.5, 0.1173, 0.1283], ["Fe", "2b", 0.5, 0, 0.4961], ["Fe", "8f", 0.2496, 0.1692, 0.748], ["Si", "2a", 0, 0, 0.6486], ["Si", "2b", 0.5, 0, 0.8394], ["Si", "4d", 0, 0.2015, 0.0441], ["Si", "4e", 0.5, 0.197, 0.4493]], "relaxed_in": "r²SCAN", "before_relaxation": {"source": "a calculated one from the Materials Project", "space_group": "Amm2", "cell": {"a": 4.695, "b": 11.681, "c": 6.884}, "sites": [["Mn", "2a", 0, 0, 0], ["Mn", "4d", 0, 0.1146, 0.3569], ["Mn", "4e", 0.5, 0.1164, 0.1246], ["Fe", "2b", 0.5, 0, 0.4929], ["Fe", "8f", 0.2495, 0.169, 0.7446], ["Si", "2a", 0, 0, 0.6447], ["Si", "2b", 0.5, 0, 0.8377], ["Si", "4d", 0, 0.2012, 0.0411], ["Si", "4e", 0.5, 0.1968, 0.4451]]}}, "values": {"formation_energy_eV_per_atom": -0.34, "energy_above_hull_meV_per_atom": 10, "cohesive_energy_eV_per_atom": 4.56, "band_gap_eV": 0.0, "states_at_fermi_level_per_eV_per_atom": 0.55, "unenhanced_sommerfeld_coefficient_mJ_per_K2_per_mol_of_atoms": 1.29, "density_g_per_cm3": 6.24, "volume_Å3_per_atom": 12.02, "magnetic_order": "ferromagnetic", "kind_of_order_is_decided_in_this_method": true, "net_moment_μB_per_formula_unit": 24.39, "dimensions_of_bonding": 3, "is_polar": true, "nearest_neighbours_Å": {"Fe–Fe": 2.34, "Fe–Si": 2.35, "Mn–Si": 2.4}, "neighbours": {"Mn1": "5 Si (2 at 2.40, 1 at 2.44 and 2 at 2.60 Å), 6 Mn at 2.87 Å and 4 Fe at 2.90 Å", "Mn2": "5 Si at 2.42 to 2.60 Å, 4 Mn (1 at 2.74, 2 at 2.85 and 1 at 2.87 Å) and 6 Fe (2 at 2.87, 2 at 2.90 and 2 at 2.99 Å)", "Mn3": "5 Si at 2.42 to 2.61 Å, 5 Mn (1 at 2.77, 2 at 2.85 and 2 at 2.87 Å) and 5 Fe (2 at 2.90, 1 at 2.91 and 2 at 2.96 Å)", "Fe1": "5 Si (2 at 2.35, 1 at 2.38 and 2 at 2.57 Å), 6 Mn (4 at 2.87 and 2 at 2.91 Å) and 4 Fe at 2.90 Å", "Fe2": "3 Fe (1 at 2.34, 1 at 2.35 and 1 at 2.90 Å), 6 Si at 2.39 to 2.42 Å and 5 Mn (3 at 2.90, 1 at 2.96 and 1 at 2.99 Å)", "Si1": "6 Fe (4 at 2.42 and 2 at 2.57 Å), 3 Mn (2 at 2.42 and 1 at 2.44 Å) and 2 Si at 2.69 Å", "Si2 and Si4": "5 Fe at 2.35 to 2.41 Å, 4 Mn at 2.42 to 2.60 Å and 2 Si at 2.69 to 2.71 Å", "Si3": "4 Fe (2 at 2.39 and 2 at 2.40 Å), 5 Mn at 2.40 to 2.61 Å and 2 Si at 2.71 Å"}, "lowest_mixture_of_other_formulas": [{"formula": "Mn3Fe2Si3", "space_group": "P6_3/mcm", "share_of_atoms": 0.5, "formation_energy_eV_per_atom": -0.366, "structure_is_from": "OQMD"}, {"formula": "MnFeSi", "space_group": "Pnma", "share_of_atoms": 0.375, "formation_energy_eV_per_atom": -0.352, "structure_is_by_analogy": true}, {"formula": "FeSi", "space_group": "P2_13", "share_of_atoms": 0.125, "formation_energy_eV_per_atom": -0.276, "structure_is_from": "the Materials Project"}], "energy_above_that_mixture_meV_per_atom": 10}, "notes_on_the_results": {"notes": ["Learned potentials relaxed some other structures of this formula and put them higher, and DFT didn't calculate them, so one may still be lower."]}, "run_times": {"relaxation_and_ground_state": ["The learned potential PET-OMat, first guess at the structure, which DFT may not use (16 atoms): 7 s on 4 vCPUs (Intel Xeon).", "r²SCAN single point, 35 runs (spin-polarised): from 15 s (16 atoms, 48 k-points) to 5.2 min (32 atoms, 126 k-points, light settings) on 4 vCPUs, summing to 48 min.", "r²SCAN single point, 6 runs (spin-polarised): from 21 s (32 atoms, 126 k-points, light settings) to 45 s (16 atoms, 504 k-points) on 16 vCPUs, summing to 3.1 min.", "r²SCAN single point, 2 runs (32 atoms, spin-polarised): 5 s (144 k-points, light settings) and 5 s (252 k-points) on one H100 GPU.", "r²SCAN relaxation, 2 runs (spin-polarised): 30 s (16 atoms, 252 k-points, 7 steps) and 3.8 min (32 atoms, 96 k-points, 6 steps) on 16 vCPUs.", "r²SCAN relaxation (32 atoms, 96 k-points, spin-polarised, 6 steps): 6 s on one H100 GPU.", "r²SCAN single point, with its SCF unconverged (16 atoms, 192 k-points, spin-polarised, light settings): 8.8 min on 4 vCPUs (Intel Xeon 6975P-C).", "r²SCAN single point (16 atoms, 192 k-points, spin-polarised, light settings): 28 s on one H100 GPU.", "r²SCAN single point with band energies (16 atoms, 504 k-points, bands at 211 k-points, spin-polarised): 6 s on one H100 GPU.", "Together these used 5.7 vCPU-hours and 50 s of an H100."]}}